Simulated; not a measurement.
{"fragment": "acac", "formula": "C5H7O2", "abbreviations": {"acac": "acetylacetonate, C5H7O2"}, "face": "Ni₂Al₃(10-11)", "about": "Part of a network of reactions for the thermal atomic layer deposition of Ni2Al3 on itself. The slab was cut from the crystal at rev-vdW-DF2's lattice (a = 4.023, c = 4.895 Å), and is 8.5 Å thick, with its lowest 56% of atoms held and Al outermost. In rev-vdW-DF2 it had the lowest surface energy of 27 endings of 9 low-index faces that aren't polar, each in its smallest cell, at chemical potentials midway between those of the film's equilibria with its two neighbouring solids. In rev-vdW-DF2's tests of this slab with Cl, CO and an adatom, a finer k-mesh than the energies' moved an energy of adsorption by up to 0.01 eV (0.9%), a wider cell (where the site was the same) by 0.01 eV (0.9%), and more held layers by 0.04 eV (2.9%), where the percentages are of those energies' mean size.", "method": "Plane-wave PAW DFT. rev-vdW-DF2 made the structures and vibrations, from starts that learned potentials proposed, and r²SCAN+rVV10, optB88-vdW and RPBE are single points on those structures. optB88-vdW is close kin to rev-vdW-DF2, so their agreement shows little, and RPBE has no dispersion, so it binds large fragments too weakly. A star marks what is adsorbed. Each fragment is alone in its cell on a clean face, where a film that grows is crowded and rough. Energies are electronic, with no zero-point energy unless they say so. The slab is Al60Ni30, with its lowest 50 atoms held, in a cell of 1.21 nm² by 25 Å, with a dipole correction. Its k-mesh is 2×2 shifted for structures and 3×3 for energies, which are extrapolated from a Gaussian smearing of 0.2 eV. Each energy had a search for lower electronic states. rev-vdW-DF2's also tested for a magnet, and the other methods have spin only where it found one. Free molecules and solids were relaxed in rev-vdW-DF2 too, in cells and meshes of their own, and each method has one cutoff for them and the slab. Atoms count as bonded within 1.22 times the sum of their covalent radii plus 0.1 Å, and hollows of different stacking aren't told apart. Wavenumbers are with the slab held still, so by the reduced mass the stretch of a bond to one of its atoms is too low, by up to about half where that atom is much the lighter.", "search": "The learned potential PET-MAD relaxed 112 starts, which were made by docking it at random sites. It then tried 96 changes to the lowest. Another learned potential relaxed 144 more starts. DFT relaxed 5 of the proposed structures.", "known_errors": ["Against 9 binding energies of H, O and small molecules on Ru, Rh and Ir, derived from measurements, the mean absolute error was 0.33 eV (29% of the mean size) in rev-vdW-DF2, 0.49 (43%) in r²SCAN+rVV10, 0.33 (29%) in optB88-vdW and 0.29 (25%) in RPBE. In rev-vdW-DF2, all of them were too strong. RPBE's error is mostly that of NH₃ and two alkanes, which it binds too weakly or not at all. In rev-vdW-DF2, 7 differences between them of over 0.2 eV (0.61 on average) were 25% off, and 100% had the right sign. So rev-vdW-DF2 missed our pass mark (0.2 eV and 25%, with differences under 50% off and 85% right in sign). Trends between faces are barely tested. No measured case had a halogen, a precursor or a large ligand, or was on Mo or a compound.", "A random 75 early fragments were searched again, about three times as hard and from another seed. In rev-vdW-DF2 that found a state over 0.1 eV lower (3% of a mean formation energy) in 6 of them, by at most 0.8 eV. The larger ones among them had had about 50 to 65 starts on PET-MAD, where later ones have 112."], "formation_energy_eV": {"reaction": "5 CH4(g) + 2 H2O(g) → acac* + 8.5 H2(g)", "rev-vdW-DF2": 2.1, "r²SCAN+rVV10": 2.57, "optB88-vdW": 1.8, "RPBE": 4.37, "range": "2.57 eV, 95% of their mean size (0.77 eV without RPBE)", "signs": "agree"}, "in_rev-vdW-DF2": {"bonded": "O to 1 Al; C to 1 Al (×2); O to 2 Al", "bonds_to_the_slab_Å": {"O6–Al(s)": [1.88], "C7–Al(s)": [2.23], "C9–Al(s)": [2.08], "O14–Al(s)": [1.82, 1.89]}, "own_bonds_Å": {"C1–C5": 1.5, "C5–O6": 1.31, "C5–C7": 1.42, "C7–C9": 1.52, "C9–C10": 1.52, "C9–O14": 1.48}, "bader_charge_e": -2.54, "bader_charges_e": {"C1": 0.01, "C5": 0.68, "O6": -1.32, "C7": -0.41, "C9": -0.15, "C10": 0.02, "O14": -1.44}, "work_function_eV": {"clean": 3.87, "with_it": 3.47}, "largest_move_of_a_slab_atom_Å": 0.32, "poses_and_their_eV_above_it_on_the_structures_mesh": [["O to 1 Al; C to 1 Al (×2); O to 2 Al", 0.0], ["C to 1 Al (×3); O to 2 Al (×2)", 0.04], ["O to 1 Al; C to 1 Al (×2); O to 2 Al", 0.14], ["C to 1 Al (×3); O to 2 Al (×2)", 0.2], ["C to 1 Al (×2); O to 2 Al (×2)", 0.27]], "structure_Å": "C1 0.00 0.00 3.38; H2 0.99 0.38 3.65; H3 -0.60 -0.11 4.29; H4 0.09 -1.01 2.94; C5 -0.72 0.91 2.43; O6 -1.81 0.42 1.90; C7 -0.18 2.17 2.07; H8 0.73 2.44 2.62; C9 -1.02 3.37 1.69; C10 -1.48 4.13 2.93; H11 -0.61 4.52 3.48; H12 -2.12 4.99 2.66; H13 -2.05 3.47 3.61; O14 -2.23 2.85 1.02; Al(s) -2.34 1.13 0.24; Al(s) 0.60 1.66 0.04; Al(s) -0.27 4.50 0.12; Al(s) -3.21 3.90 -0.11"}, "run_times": ["a search for a fragment's poses with the learned potential PET-MAD (104 atoms): 944 s on 16 vCPUs (AMD EPYC).", "relaxations with a learned potential, and not DFT (104 atoms): 16 s on one shared H100.", "rev-vdW-DF2 relaxation of a slab, 6 runs (90 to 104 atoms): 31 to 240 s each on 16 vCPUs (AMD EPYC, Intel Xeon).", "rev-vdW-DF2 single point on a slab, with a search for lower electronic states, 4 runs (90 to 104 atoms): 43 to 650 s each on 16 vCPUs (AMD EPYC, Intel Xeon).", "r²SCAN+rVV10 single point on a slab, with a search for lower electronic states, 2 runs (90 to 104 atoms): 135 to 141 s each on 16 vCPUs (AMD EPYC).", "optB88-vdW single point on a slab, with a search for lower electronic states, 2 runs (90 to 104 atoms): 32 to 65 s each on 16 vCPUs (AMD EPYC).", "RPBE single point on a slab, with a search for lower electronic states, 2 runs (90 to 104 atoms): 42 to 50 s each on 16 vCPUs (AMD EPYC).", "rev-vdW-DF2 force constants of an adsorbate by finite differences in the DFT code, 3 runs (104 atoms): 409 to 1,566 s each on 16 vCPUs (Intel Xeon)."]}